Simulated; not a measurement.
{"formula": "Ni4Ge3Si", "space_group": "Pm", "property": "Bader charges", "method": {"name": "r²SCAN, with Bader's analysis of the density", "program": "our DFT code", "known_error": "In our tests on over 100 crystals, our DFT code's and VASP's mean charges of an element differed by 0.01 e in the median, and by about 0.3 e at most, in perchlorates, where our DFT code's match a calculation with all the electrons."}, "notes": ["Sites are numbered by element in the order of the structure's list, and are given only where an element's atoms differ by 0.05 e or more.", "A Bader charge is not an oxidation state: in a salt it's usually smaller, and in an alloy it also counts how the atoms share the space.", "Our own script averages the atoms' charges, and gives any maximum of the density on a bond between two like atoms of a non-metal or metalloid to those atoms.", "Electrons between the atoms, as in an electride, count as an atom's unless the density has a maximum there."], "structure": {"cell": {"a": 5.279, "b": 3.407, "c": 5.758, "beta": 90.02}, "sites": [["Ni", "1a", 0, 0, 0], ["Ni", "1a", 0.4822, 0, 0.1147], ["Ni", "1b", 0.0057, 0.5, 0.6059], ["Ni", "1b", 0.4982, 0.5, 0.4858], ["Ge", "1a", 0.3107, 0, 0.7153], ["Ge", "1a", 0.811, 0, 0.3833], ["Ge", "1b", 0.6883, 0.5, 0.8887], ["Si", "1b", 0.1854, 0.5, 0.2183]], "relaxed_in": "r²SCAN", "starting_structure": "a calculated one from the Open Quantum Materials Database"}, "values": {"mean_charges_e": {"Ni": -0.24, "Ge": 0.17, "Si": 0.47}, "charges_of_unlike_sites_e": {"Ni1": -0.3, "Ni2": -0.22, "Ni3": -0.22, "Ni4": -0.23}, "mean_basin_volumes_Å3": {"Ni": 11.9, "Ge": 14.4, "Si": 12.6}}, "ground_state": {"method": "r²SCAN", "program": "our DFT code", "energy_above_hull_meV_per_atom": 21, "magnetic_order": "none"}, "run_times": {"this_property": ["Our DFT code, r²SCAN single point with Bader charges (8 atoms, 840 k-points): 27 s on 16 vCPUs (AMD EPYC)."]}}